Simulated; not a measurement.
{"formula": "InGa3As4", "space_group": "P-43m", "property": "point defect", "of": {"defect": "Ga on In's site"}, "method": {"name": "DD-RSH-CAM supercell at one k-point, with the atoms held where r²SCAN+rVV10 left them after a search in PBEsol, and corrected for its size", "program": "VASP 6.6.1, with our DFT code for the band gap and the permittivities, and pydefect 0.10.1 for the correction", "known_error": "This sort of defect wasn't checked systematically, but donors' levels deeper than 0.1 eV were 0.4 eV from measured ones on average, and anion vacancies' 0.2 eV."}, "notes": ["Charges from +2 to −2 were calculated, in a supercell of 48 atoms whose images lie 10.0 Å apart. There, at one mean-value k-point, away from Γ, VASP relaxed 13 defect structures with PBEsol, and then, with r²SCAN+rVV10, the best at each charge that the defect held. A relaxation stops, often at its first step in the second functional, once it is predicted to gain under 4 meV more in the first or 8 meV in the second, and that gain is counted. One that runs out of steps may have up to 50 meV left. The size correction (after Kumagai and Oba) uses a static permittivity of 14.3.", "An electron that might trap itself beside it wasn't sought. Only the nearest neighbours are listed, so longer bonds may be left out."], "caution": "The crystal's structure or ground state is in some doubt; see the notes after the results.", "structure": {"cell": {"a": 5.757}, "sites": [["In", "1a", 0, 0, 0], ["Ga", "3c", 0, 0.5, 0.5], ["As", "4e", 0.2596, 0.2596, 0.2596]], "relaxed_in": "r²SCAN+rVV10", "starting_structure": "an ordered model of a disordered alloy, made by putting other elements into a structure from the Materials Project or the Crystallography Open Database and relaxing it with the learned potential PET-OMat"}, "values": {"host_band_gap_eV": 1.14, "stable_charges": [0], "transition_levels": []}, "ground_state": {"method": "r²SCAN+rVV10", "program": "our DFT code", "energy_above_hull_meV_per_atom": 20, "magnetic_order": "none"}, "notes_on_the_results": {"notes": ["VASP then ran DD-RSH-CAM on one of the defect's structures and on the perfect cell, with the atoms held. Those are the states that were stable in r²SCAN or might become so, and the hybrid hasn't tested any other charge. The valence-band top is the perfect cell's highest level, moved by r²SCAN's step from its k-point to the true top, and the gap of 1.1 eV is DD-RSH-CAM's by our DFT code. DD-RSH-CAM's share of exact exchange falls from 100% at short range to 8% at long range, which is the inverse of the crystal's electronic permittivity, and is half way between at 0.4 Å.", "The defect is neutral at every Fermi level, with no level found in the gap. No positive state was found to be stable in the gap. No negative state was found to be stable in the gap.", "Counting from the valence-band top, the study from r²SCAN+rVV10's energies, in HSE06's gap of 1.0 eV, has no level in the gap.", "At a charge of 0, it has 4 As at 2.45 Å, where In had 4 As at 2.59 Å.", "The remaining notes are on the crystal's structure and ground state.", "At its size, the gap in r²SCAN+rVV10 is typically 20 to 40% too narrow, by our tests, and can be under half the real one."]}, "run_times": {"this_property": ["Our DFT code, r²SCAN DFPT permittivity and Born charges with their ground state (8 atoms, 256 k-points, 256-point k-mesh for the density and further k-points of its own for the field's response): 20 s on 16 vCPUs (AMD EPYC).", "Our DFT code, RPA@r²SCAN dielectric matrix at one q-point with its ground state (8 atoms, 4 k-points, 796 empty bands, 150 eV screening cutoff): 10 s on 16 vCPUs (AMD EPYC).", "Our DFT code, DD-RSH-CAM single point (8 atoms, 5×5×5 k-mesh): 31 s on 16 vCPUs (AMD EPYC).", "Our DFT code, DD-RSH-CAM's screened stand-in single point with band energies (8 atoms, 5×5×5 k-mesh, bands at 1 k-point): 34 s on 16 vCPUs (AMD EPYC).", "Our DFT code, r²SCAN single point, 2 runs (8 atoms): 5 s (54 k-points) and 7 s (256 k-points) on 4 vCPUs (AMD EPYC).", "Our DFT code, r²SCAN single point with band energies, 3 runs (8 atoms): from 5 s (128 k-points, bands at 2 k-points) to 11 s (128 k-points, bands at 48 k-points) on 4 vCPUs (AMD EPYC), summing to 21 s.", "Our DFT code, HSE06 single point with band energies (8 atoms, 5×5×5 k-mesh, bands at 1 k-point): 36 s on 16 vCPUs (AMD EPYC).", "Our DFT code, r²SCAN DFPT Γ-point phonons, permittivity and Born charges with their ground state (8 atoms, 256 k-points, 256-point k-mesh for the density and further k-points of its own for the field's response): 33 s on 16 vCPUs (AMD EPYC).", "pydefect, finite-size charge corrections, 13 runs: 2 to 3 s each on 4 vCPUs, summing to 29 s.", "Its runs, timed or not, include those on the perfect crystal, and the semilocal search for the defect's structures."]}}